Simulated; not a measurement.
{"material": "amorphous Ti₇₆Zn₁₇Ta₇ oxide", "family": "optical oxide films and glasses", "design": {"base": "Ti", "second": "Zn", "second_percent": 17, "third": "Ta", "third_percent": 7, "fourth": null, "fourth_percent": 0}, "nominal_atomic_percent": {"O": 65.1, "Ta": 2.44, "Ti": 26.53, "Zn": 5.93}, "method": "One cell of this glass, which learned potentials quenched from the melt and DFT then relaxed. One cell's values scatter about the glass's. Springs kept the hot anions from pairing. So fast a quench leaves more disorder than a real glass has, and the composition may really crystallise or unmix. VASP then calculated the cells in r²SCAN+rVV10 at one k-point, without spin. A cell counts as relaxed if no force is over 0.15 eV/Å. A learned potential proposes how the ions follow a strain or a field, and directions in which it slides are pinned. That can leave one cell's modulus a fifth too high. The moduli are Voigt's averages, an upper bound. Neighbours are counted within 1.32 times the cation's usual distance to its three nearest anions, and their means are over the cations. The mean bond length averages each kind of bond's median. The formation energy is from the elements' crystals and molecules, whose runs had their own cutoff and k-meshes, with no correction. The electrons' responses are plain r²SCAN's. The spectrum is of independent electrons on a finer mesh, with the empty bands raised by HSE06's shift. Tauc's line is fitted where α is 30,000 to 200,000 per cm, and no gap is given where it ends well below the cells' lowest transitions. The index is at 633 nm, from ε∞ in a finite field, with that spectrum's dispersion.", "check_against_measurements": {"summary": "Against measurements on dense films and bulk glasses of oxides and oxynitrides, this method's mean error, and its root-mean-square error in a change, were: density 1% low and 5% (45 cases); Young's modulus 18% low and 21% (29 cases); index 1% high and 3% (34 cases); dielectric constant κ 3% low and 37% (76 cases); Tauc gap 13% low and 23% (31 cases, and 1 with no value). Over amorphous materials of all sorts, they were 1% high and 2% for 50 bond lengths, and 1% high and 13% for 53 coordination numbers. No formation energy or thermal conductivity was compared.", "properties": {"density": {"bar": "met", "least_change_taken_as_resolved": "12%"}, "Young's modulus": {"bar": "missed, with an error in a change of 21% (23% among films), against a bar of 11% and 64% for predicting no change", "least_change_taken_as_resolved": "26%"}, "refractive index": {"bar": "missed, with an error in a change of 4.1% among films, against a bar of 3.5% and 19% for predicting no change", "least_change_taken_as_resolved": "7%"}, "dielectric constant κ": {"bar": "missed, with an error in a change of 37% (45% among films), against a bar of 15% and 90% for predicting no change", "least_change_taken_as_resolved": "57%"}, "Tauc gap": {"bar": "missed, with an error in a change of 23%, against a bar of 9% and 39% for predicting no change", "least_change_taken_as_resolved": "26%"}, "mean bond length": {"bar": "missed, with an error in a change of 2.7% among films, against a bar of 2% and 22% for predicting no change", "least_change_taken_as_resolved": "4%"}, "mean coordination number": {"bar": "missed, with an error in a change of 13% (15% among films), against a bar of 10% and 69% for predicting no change", "least_change_taken_as_resolved": "17%"}}}, "atoms_in_the_cell": {"O": 65, "Ta": 2, "Ti": 27, "Zn": 6}, "density_g_per_cm3": 4.524, "youngs_modulus_gpa": 109.593, "mean_coordination": 5.457, "mean_bond_length_angstrom": 1.953, "formation_energy_ev_per_atom": -3.099, "bulk_modulus_gpa": 108.531, "shear_modulus_gpa": 41.148, "failures": [], "structure_from_the_learned_potential": {"cubic_cell_side_angstrom": 10.421, "positions_angstrom": {"O": [[4.689, 8.31, 5.139], [9.848, 6.61, 9.945], [0.047, 5.814, 4.539], [1.348, 7.418, 8.522], [8.535, 7.886, 4.714], [5.999, 3.844, 9.8], [6.246, 1.594, 8.428], [2.033, 5.339, 1.859], [8.957, 1.435, 9.418], [7.827, 10.376, 5.011], [6.179, 2.979, 3.229], [4.024, 9.67, 1.056], [6.01, 9.724, 6.782], [4.134, 1.283, 6.596], [9.284, 9.268, 0.787], [1.979, 2.665, 5.792], [4.304, 4.442, 1.265], [9.656, 4.118, 1.681], [9.949, 4.088, 6.327], [1.566, 8.315, 0.815], [9.013, 1.685, 6.788], [6.592, 8.548, 2.255], [8.115, 0.688, 2.564], [10.102, 1.651, 1.182], [0.338, 1.117, 3.967], [8.958, 4.025, 9.679], [7.43, 2.318, 0.709], [2.506, 5.455, 4.606], [4.708, 1.819, 0.984], [8.204, 9.711, 8.116], [5.372, 6.114, 8.266], [6.864, 5.017, 1.472], [3.138, 7.867, 3.224], [0.859, 3.461, 3.653], [4.957, 7.088, 0.807], [5.499, 8.665, 9.052], [8.561, 2.679, 4.184], [2.032, 2.686, 0.463], [9.374, 6.4, 7.292], [6.83, 10.222, 0.086], [1.577, 8.115, 5.726], [1.797, 5.102, 7.177], [9.143, 6.69, 2.055], [4.913, 5.723, 3.644], [2.992, 0.735, 9.23], [4.887, 4.271, 6.306], [5.4, 0.424, 4.06], [7.71, 5.008, 5.19], [0.958, 4.58, 9.686], [3.414, 3.029, 3.463], [2.788, 0.108, 4.624], [7.35, 3.867, 7.581], [1.369, 0.373, 6.942], [7.295, 6.285, 9.829], [3.763, 6.686, 6.625], [6.928, 7.43, 6.711], [2.169, 0.604, 2.151], [0.746, 2.135, 8.542], [3.486, 9.134, 7.304], [0.477, 9.682, 8.979], [9.829, 9.454, 6.483], [6.553, 2.29, 5.692], [3.513, 5.423, 9.502], [0.437, 8.883, 3.148], [3.639, 3.19, 8.133]], "Ta": [[8.572, 5.501, 0.727], [5.911, 3.209, 1.408]], "Ti": [[8.365, 3.194, 6.045], [3.761, 5.09, 7.629], [8.992, 6.253, 5.435], [9.944, 0.526, 7.818], [8.507, 0.549, 0.8], [0.142, 8.355, 10.187], [5.571, 8.85, 0.7], [9.899, 2.445, 2.964], [2.021, 9.12, 2.382], [2.114, 1.786, 4.109], [0.43, 5.907, 8.357], [5.167, 7.883, 7.255], [4.432, 10.194, 5.405], [3.197, 0.963, 0.649], [1.137, 4.308, 5.508], [3.442, 4.774, 3.07], [1.735, 8.989, 7.403], [6.546, 10.162, 8.619], [7.95, 9.06, 6.215], [7.499, 2.875, 9.21], [2.501, 1.717, 7.814], [2.968, 7.245, 4.99], [7.037, 1.26, 4.043], [2.504, 4.451, 0.301], [5.455, 5.726, 10.202], [0.058, 2.816, 10.118], [5.319, 2.6, 7.046]], "Zn": [[8.606, 8.461, 2.722], [5.284, 7.577, 3.234], [0.302, 5.566, 2.671], [0.243, 9.764, 4.813], [7.43, 5.885, 7.905], [5.974, 4.457, 4.633]]}}, "structure_relaxed_by_dft": {"cubic_cell_side_angstrom": 10.425, "positions_angstrom": {"O": [[4.701, 8.31, 5.11], [9.838, 6.595, 9.944], [0.05, 5.826, 4.563], [1.311, 7.425, 8.498], [8.517, 7.877, 4.721], [5.994, 3.835, 9.812], [6.268, 1.593, 8.414], [2.026, 5.34, 1.875], [8.975, 1.45, 9.428], [7.851, 10.394, 5.035], [6.197, 2.971, 3.235], [4.059, 9.664, 1.003], [6.009, 9.721, 6.771], [4.141, 1.285, 6.583], [9.285, 9.274, 0.754], [1.985, 2.693, 5.848], [4.297, 4.443, 1.27], [9.664, 4.128, 1.731], [9.951, 4.105, 6.362], [1.536, 8.252, 0.802], [9.031, 1.698, 6.804], [6.609, 8.547, 2.238], [8.076, 0.641, 2.556], [10.086, 1.663, 1.196], [0.375, 1.135, 3.959], [8.963, 4.018, 9.727], [7.41, 2.293, 0.699], [2.511, 5.468, 4.624], [4.679, 1.815, 1.036], [8.217, 9.72, 8.112], [5.371, 6.107, 8.279], [6.85, 5.006, 1.488], [3.104, 7.882, 3.221], [0.886, 3.488, 3.691], [4.958, 7.087, 0.815], [5.516, 8.654, 9.041], [8.595, 2.652, 4.193], [2.023, 2.685, 0.466], [9.355, 6.397, 7.303], [6.847, 10.218, 0.054], [1.585, 8.141, 5.719], [1.797, 5.12, 7.187], [9.133, 6.696, 2.059], [4.899, 5.741, 3.636], [3.012, 0.733, 9.21], [4.898, 4.275, 6.293], [5.417, 0.421, 4.071], [7.721, 4.992, 5.186], [0.952, 4.572, 9.693], [3.42, 3.032, 3.494], [2.798, 0.126, 4.588], [7.372, 3.871, 7.603], [1.379, 0.369, 6.926], [7.284, 6.283, 9.852], [3.775, 6.698, 6.625], [6.93, 7.439, 6.726], [2.105, 0.51, 2.046], [0.756, 2.121, 8.541], [3.499, 9.139, 7.284], [0.493, 9.699, 8.987], [9.848, 9.459, 6.485], [6.576, 2.303, 5.698], [3.509, 5.405, 9.504], [0.362, 8.886, 3.147], [3.658, 3.191, 8.122]], "Ta": [[8.559, 5.498, 0.737], [5.898, 3.199, 1.412]], "Ti": [[8.367, 3.193, 6.045], [3.79, 5.11, 7.622], [8.982, 6.256, 5.448], [9.956, 0.527, 7.829], [8.505, 0.556, 0.799], [0.117, 8.348, 10.167], [5.607, 8.844, 0.672], [9.93, 2.491, 2.965], [1.951, 9.088, 2.357], [2.116, 1.84, 4.198], [0.41, 5.899, 8.359], [5.173, 7.891, 7.254], [4.424, 10.19, 5.394], [3.196, 0.919, 0.632], [1.125, 4.357, 5.544], [3.43, 4.779, 3.081], [1.744, 9.0, 7.41], [6.55, 10.165, 8.59], [7.968, 9.06, 6.213], [7.503, 2.872, 9.217], [2.511, 1.724, 7.805], [2.968, 7.262, 4.982], [7.052, 1.249, 4.041], [2.499, 4.45, 0.313], [5.427, 5.711, 10.225], [0.074, 2.805, 10.12], [5.32, 2.603, 7.041]], "Zn": [[8.644, 8.49, 2.726], [5.286, 7.603, 3.231], [0.297, 5.61, 2.685], [0.304, 9.796, 4.831], [7.43, 5.891, 7.927], [5.979, 4.467, 4.605]]}}, "run_times": ["melt and quench on the learned potential PET-MAD-S 1.6 (with VASP's single points, to correct its pressure), 6 runs (97 to 100 atoms): 7,548 to 9,998 s each on 4 vCPUs (AMD EPYC).", "r²SCAN+rVV10 relaxation in VASP, 6 runs (97 to 100 atoms): 497 to 12,044 s each on 16 vCPUs (AMD EPYC, Intel Xeon).", "r²SCAN response to a field in VASP, 4 runs (97 to 100 atoms): 826 to 1,899 s each on 16 vCPUs (AMD EPYC, Intel Xeon).", "r²SCAN+rVV10 force constants in VASP, 4 runs (97 to 100 atoms): 1,111 to 2,341 s each on 16 vCPUs (AMD EPYC, Intel Xeon).", "r²SCAN+rVV10 elastic constants in VASP, 6 runs (97 to 100 atoms): 3,684 to 6,955 s each on 16 vCPUs (AMD EPYC, Intel Xeon).", "HSE06 levels in VASP, 4 runs (97 to 100 atoms): 186 to 311 s each on 16 vCPUs (AMD EPYC, Intel Xeon).", "r²SCAN optical spectrum in VASP, 4 runs (97 to 100 atoms): 542 to 952 s each on 16 vCPUs (AMD EPYC, Intel Xeon)."]}